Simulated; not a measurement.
{"material": "amorphous Ti₈₀Bi₂₀ oxide", "nominal_atomic_percent": {"Bi": 6.9, "O": 65.52, "Ti": 27.59}, "how_its_cells_were_made": "The learned potential PET-MAD-S 1.6 cooled 6 melts of about 100 atoms (starting temperature 2700 to 3300 K) at 60 to 72 K/ps, with its pressure corrected to DFT's, to 45% of their starting temperature, and then to 300 K in a few ps. VASP, in r²SCAN+rVV10 without spin, then relaxed each glass's atoms and volume at 0 K. Springs kept the hot anions from pairing. So fast a quench leaves more disorder than a real glass has, and the composition may really crystallise or unmix.", "cell": "Number 4 of 6. One cell's values scatter about the glass's.", "atoms_in_the_cell": {"Bi": 8, "O": 68, "Ti": 28}, "structure": {"method": "A learned potential's quench, last relaxed in r²SCAN+rVV10 by our DFT code.", "cubic_cell_side_angstrom": 10.873, "positions_angstrom": {"Bi": [[3.98, 10.79, 1.13], [6.89, 7.46, 4.09], [6.72, 3.72, 6.17], [0.37, 9.28, 1.19], [3.39, 8.89, 4.27], [7.46, 3.59, 2.58], [8.78, 1.05, 5.38], [0.01, 4.26, 6.77]], "O": [[8.08, 7.39, 10.38], [0.68, 6.84, 8.8], [5.49, 9.2, 4.38], [3.3, 5.84, 1.67], [6.64, 5.48, 8.74], [3.93, 3.4, 2.43], [10.2, 10.13, 5.1], [3.73, 4.26, 4.86], [2.84, 2.18, 0.16], [1.4, 4.27, 2.26], [1.5, 4.79, 10.8], [1.65, 10.59, 0.03], [9.73, 2.98, 2.14], [0.22, 9.11, 7.28], [0.32, 2.13, 0.13], [4.65, 9.61, 7.05], [3.91, 6.65, 4.41], [7.87, 8.4, 2.07], [1.93, 10.67, 5.83], [9.62, 10.79, 1.49], [8.65, 10.04, 7.33], [2.94, 7.61, 6.52], [5.92, 10.57, 2.18], [8.93, 0.68, 9.86], [7.27, 8.37, 6.18], [3.92, 0.37, 3.84], [5.13, 0.99, 10.65], [3.94, 6.8, 9.48], [4.36, 4.35, 10.52], [8.88, 7.28, 7.87], [6.65, 2.87, 9.58], [7.69, 4.98, 0.57], [3.73, 8.58, 2.16], [10.72, 4.57, 4.51], [9.74, 5.12, 9.18], [8.09, 3.16, 4.7], [8.29, 3.51, 7.56], [1.74, 5.54, 6.63], [4.97, 6.51, 7.11], [2.45, 8.94, 8.43], [0.58, 6.89, 2.95], [7.84, 0.17, 3.64], [6.19, 8.28, 8.56], [3.93, 1.99, 6.01], [9.02, 7.88, 4.42], [9.15, 3.13, 10.37], [6.55, 0.27, 8.49], [5.72, 7.12, 0.73], [10.45, 1.62, 4.17], [1.36, 10.16, 3.02], [7.6, 1.53, 1.08], [1.89, 7.54, 0.5], [5.96, 5.2, 3.23], [8.74, 5.79, 2.95], [5.67, 2.14, 3.87], [1.89, 2.02, 3.66], [10.74, 7.1, 5.87], [10.19, 8.93, 9.92], [0.37, 0.45, 8.56], [7.18, 9.98, 0.03], [10.22, 6.44, 0.58], [7.34, 5.76, 5.94], [4.52, 9.1, 10.58], [6.54, 0.39, 5.81], [1.0, 3.2, 8.72], [1.36, 2.73, 6.23], [3.82, 4.25, 7.67], [2.73, 1.06, 8.36]], "Ti": [[7.77, 10.23, 1.86], [1.6, 1.28, 10.0], [6.77, 1.1, 10.13], [9.41, 1.66, 0.74], [3.05, 3.84, 0.84], [0.34, 3.22, 3.31], [9.7, 10.33, 8.84], [3.9, 7.55, 0.66], [6.47, 10.02, 7.15], [5.87, 0.23, 4.01], [7.92, 4.07, 9.33], [4.14, 8.16, 7.99], [9.54, 8.73, 6.07], [8.39, 6.47, 1.15], [4.74, 5.23, 9.02], [6.42, 8.4, 10.45], [10.17, 6.4, 4.08], [1.75, 10.41, 7.61], [9.83, 7.05, 9.5], [1.19, 7.46, 7.25], [0.05, 3.88, 10.05], [3.52, 5.74, 6.1], [3.81, 2.25, 4.15], [4.2, 5.17, 3.25], [7.14, 6.89, 7.4], [0.98, 0.4, 4.33], [2.84, 2.61, 7.26], [1.22, 6.09, 1.33]]}}, "density": {"method": "The volume that VASP's r²SCAN+rVV10 gave after the learned potential's quench.", "known_error": "It was 4% from the measured density (root mean square) in 45 oxide glasses and dense films.", "g_per_cm3": 5.3}, "thermal_conductivity": {"method": "Calculated by the harmonic theory of Allen and Feldman, in r²SCAN+rVV10 without spin, by our plane-wave PAW DFT code. That relaxed the cell's atoms again at its volume, to 0.003 eV/Å, and found its force constants by perturbation theory, at 500 eV and Γ. They were interpolated to 4×4×4 wavevectors, with the long-ranged forces of the Born charges. A mode's diffusivity sums its couplings to the others by the heat flux, and we gave that sum's delta function a Gaussian's standard deviation of 1.1 meV, which is four spacings of the lower half of the modes. The modes have Bose–Einstein statistics, and the structure is frozen at every temperature. Anharmonicity, the long free paths of sound waves, any electrons' heat and a film's interfaces are left out.", "known_error": "It usually reads low, and it failed its check on films. For about 55 bulk oxide glasses at room temperature, it gave a median 0.8 of the measured value, and 0.65 to 1.1 for eight in ten. About a quarter of those were measured as diffusivities, which we multiplied by our own heat capacities. For 19 oxide and nitride films the median was 0.8 too, but that range was 0.5 to 1.6, and it predicted the changes between one laboratory's films no better than assuming none. In–Zn and In–Ga–Zn oxides read 0.45 to 0.75, and no oxide of Hf or Zr could be checked. Other temperatures are nearly unchecked, and the cold values can be much lower still, as Si₃N₄'s was at 100 K.", "at_300_k_w_per_m_k": 0.934, "along_x_y_and_z_at_300_k_w_per_m_k": [0.886, 0.955, 0.961], "by_temperature_w_per_m_k": {"100 K": 0.408, "150 K": 0.606, "200 K": 0.752, "250 K": 0.858, "300 K": 0.934, "400 K": 1.03, "500 K": 1.08, "600 K": 1.12}}, "dielectric_response": {"method": "Perturbation theory in r²SCAN+rVV10 by our DFT code, on a shifted 2×2×2 mesh, with the ions' part from the harmonic modes at Γ. One soft mode can dominate that part in a cell.", "known_error": "These weren't themselves checked against measurements. In 356 oxide cells both constants were a median 2% above those of a method in VASP, whose static constant erred by about 25% against measured oxides. That one was 1.6 to 1.8 times too high for five of nine films with much La or Zr, and only 0.4 to 0.6 of the four highest measured constants, those of Nb₂O₅, SrTa₂O₆, LaLuO₃ and a bismuth borate.", "electronic_dielectric_constant": 5.55, "static_dielectric_constant": 34.3, "mean_born_charges_e": {"Bi": 4.67, "O": -2.69, "Ti": 5.2}}, "run_times": ["r²SCAN+rVV10 relaxation, perturbation theory with a field and Allen–Feldman sums in our DFT code (104 atoms): 772 s on 16 vCPUs (AMD EPYC)."]}